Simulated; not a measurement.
{"formula": "HgCd3Se4", "space_group": "Pmn2_1", "property": "point defect", "of": {"defect": "Cd on Hg's site"}, "method": {"name": "HSE06 supercell at one k-point, with the atoms held where r²SCAN+rVV10 left them after a search in PBEsol, and corrected for its size", "program": "VASP 6.6.1, with our DFT code for the band gap and the permittivities, and pydefect 0.10.1 for the correction"}, "notes": ["Charges from +2 to −2 were calculated, in a supercell of 48 atoms whose images lie 10.3 Å apart. There, at one mean-value k-point, away from Γ, VASP relaxed 17 defect structures with PBEsol, and then, with r²SCAN+rVV10, the best at each charge that the defect held. A relaxation stops, often at its first step in the second functional, once it is predicted to gain under 4 meV more in the first or 8 meV in the second, and that gain is counted. One that runs out of steps may have up to 50 meV left. The size correction (after Kumagai and Oba) uses a static permittivity of 11.6 to 12.4 by axis.", "An electron that might trap itself beside it wasn't sought. Only the nearest neighbours are listed, so longer bonds may be left out.", "The remaining notes are on the crystal's structure and ground state.", "Without spin–orbit coupling, a narrow gap in r²SCAN+rVV10 of a compound of Sb, Te, Hg or Tl can be too wide as well as too narrow.", "With spin–orbit coupling a gap in r²SCAN+rVV10 is usually too narrow, so it needn't be nearer the real one than the gap without."], "caution": "Some of these results are doubtful; see the notes after them.", "values": {"host_band_gap_eV": 1.14, "stable_charges": [0], "transition_levels": []}, "structure": {"cell": {"a": 8.643, "b": 7.488, "c": 7.061}, "sites": [["Hg", "2a", 0, 0.1661, 0], ["Cd", "2a", 0, 0.8335, 0.5008], ["Cd", "4b", 0.25, 0.6665, 0.0006], ["Se", "2a", 0, 0.1665, 0.6222], ["Se", "2a", 0, 0.8311, 0.1261], ["Se", "4b", 0.2485, 0.6658, 0.626]], "relaxed_in": "r²SCAN+rVV10", "starting_structure": "a calculated one from the Alexandria database"}, "ground_state": {"method": "r²SCAN+rVV10", "program": "our DFT code", "energy_above_hull_meV_per_atom": 11, "magnetic_order": "none"}, "notes_on_the_results": {"notes": ["VASP then ran HSE06 on one of the defect's structures and on the perfect cell, with the atoms held. Those are the states that were stable in r²SCAN or might become so, and the hybrid hasn't tested any other charge. The valence-band top is the perfect cell's highest level, moved by r²SCAN's step from its k-point to the true top, and the gap of 1.1 eV is HSE06's by our DFT code. These values leave out spin–orbit coupling, which narrows the ground state's gap by 0.11 eV.", "The defect is neutral at every Fermi level, with no level found in the gap. No positive state was found to be stable in the gap. No negative state was found to be stable in the gap.", "Counting from the valence-band top, the study from r²SCAN+rVV10's energies, in the same gap, has no level in the gap.", "At a charge of 0, it has 4 Se at 2.65 Å, where Hg had 4 Se at 2.66 Å.", "Another form of this crystal is 1 meV per atom lower, so this one may be unstable to a distortion that this supercell can't hold.", "The remaining notes are on the crystal's structure and ground state.", "The ground state's band edges weren't searched for again with spin–orbit coupling, so its gap with that may be too wide."], "on_the_method": {"known_error": "This sort of defect wasn't checked systematically, but donors' levels deeper than 0.1 eV were 0.3 eV from measured ones on average, and anion vacancies' 0.5 eV."}}, "run_times": {"this_property": ["Our DFT code, r²SCAN single point, 2 runs (16 atoms): 14 s (24 k-points) and 29 s (96 k-points) on 4 vCPUs (AMD EPYC).", "Our DFT code, r²SCAN single point with band energies (16 atoms, 54 k-points, bands at 90 k-points): 44 s on 16 vCPUs (AMD EPYC).", "Our DFT code, r²SCAN single point with band energies (16 atoms, 54 k-points, bands at 4 k-points): 20 s on 4 vCPUs (AMD EPYC).", "Our DFT code, HSE06 single point (16 atoms, 36 k-points): 2.6 min on 32 vCPUs (AMD EPYC).", "Our DFT code, r²SCAN single point with band energies (16 atoms, 54 k-points, bands at 4 k-points): 40 s on 4 vCPUs (AMD EPYC).", "Our DFT code, r²SCAN DFPT Γ-point phonons, permittivity and Born charges with their ground state (16 atoms, 96 k-points, further k-points of its own for the field's response): 5.3 min on 16 vCPUs (AMD EPYC).", "pydefect, finite-size charge corrections, 14 runs: 2 to 3 s each on 4 vCPUs (AMD EPYC), summing to 29 s.", "Its runs, timed or not, include those on the perfect crystal, and the semilocal search for the defect's structures."]}}